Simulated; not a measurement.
{"formula": "Gd2Fe17N3", "space_group": "R-3m", "property": "magnetic ground state among collinear orders", "method": {"name": "r²SCAN", "program": "dft", "known_error": "On metals of V to Ni other than oxides and halides in our tests, it told rightly whether a magnet has a net moment or is an antiferromagnet in 82 of 96, made strong magnets' net moments 14% too large on average, and gave moments to 13 of 22 that have no magnetic order. Its competing phases and elements may have used any of our builds. Put on one zero, their energies agreed within 0.13 meV per atom in nine of ten, but about one magnetic run in fifty ended in another state."}, "notes": ["The moments are spins alone, and a site's is that within a sphere whose radius is about 0.4 of its atom's shortest bond.", "A label such as Fe1 counts that element's sites, in the structure's order.", "The polarisation is averaged over about 0.1 eV.", "Moments that are too large can reverse the polarisation's sign, as they do in iron.", "In our tests r²SCAN made most magnetic metals' net moments too large, a few by over half. A weak moment can be several times too large, and even a large one may not be real.", "r²SCAN puts the magnetic metals Cr, Fe and Co too low in energy beside many of their compounds, so this crystal's energy above the hull may be too high."], "caution": "Some of these results are doubtful; see the notes after them.", "values": {"magnetic_order": "ferrimagnetic", "kind_of_order_is_decided_in_this_method": true, "net_moment_μB_per_formula_unit": 30.5, "magnetisation_T": 1.29, "site_moments_μB": {"Gd": -7.07, "Fe1": 3.02, "Fe2": 2.86, "Fe3": 2.56, "Fe4": 2.64, "N": 0.07}, "spin_polarisation_at_fermi_level_percent": 9, "list_of_orders": [{"order": "the ground state's order (spins opposed in none of the Fe1–Fe1 pairs at 2.41 Å, none of the Fe2–Fe3 pairs at 2.46 Å, none of the Fe2–Fe4 pairs at 2.49 Å, none of the Fe1–Fe2 pairs at 2.67 Å, none of the Fe3–Fe3 pairs at 3.78 Å, none of the Fe4–Fe4 pairs at 3.87 Å and all of the Fe1–Gd pairs at 3.09 Å)", "energy_meV_per_magnetic_atom": -36}, {"order": "parallel spins", "energy_meV_per_magnetic_atom": 0}, {"order": "spins opposed in none of the Fe1–Fe1 pairs at 2.41 Å, none of the Fe2–Fe3 pairs at 2.46 Å, 1/3 of the Fe2–Fe4 pairs at 2.49 Å, none of the Fe1–Fe2 pairs at 2.67 Å, none of the Fe3–Fe3 pairs at 3.78 Å, none of the Fe4–Fe4 pairs at 3.87 Å and all of the Fe1–Gd pairs at 3.09 Å", "energy_meV_per_magnetic_atom": 89}, {"order": "spins opposed in all of the Fe1–Fe1 pairs at 2.41 Å, half of the Fe2–Fe3 pairs at 2.46 Å, none of the Fe2–Fe4 pairs at 2.49 Å, none of the Fe1–Fe2 pairs at 2.67 Å, all of the Fe3–Fe3 pairs at 3.78 Å, all of the Fe4–Fe4 pairs at 3.87 Å and all of the Fe1–Gd pairs at 3.09 Å", "energy_meV_per_magnetic_atom": 169}]}, "structure": {"cell": {"a": 8.72, "c": 12.59}, "sites": [["Gd", "6c", 0, 0, 0.3416], ["Fe", "6c", 0, 0, 0.0956], ["Fe", "9d", 0.5, 0, 0.5], ["Fe", "18f", 0.2827, 0, 0], ["Fe", "18h", 0.1621, 0.8379, 0.1799], ["N", "9e", 0.5, 0, 0]], "relaxed_in": "r²SCAN", "starting_structure": "a calculated one from the Open Quantum Materials Database"}, "ground_state": {"method": "r²SCAN", "program": "dft", "energy_above_hull_meV_per_atom": 92}, "notes_on_the_results": {"notes": ["By their coarse meshes of k-points, the list's energies can be several meV off.", "Spins are parallel out to 2.74 Å, and opposed in all of the Fe1–Gd pairs at 3.10 Å and in all of the Fe3–Gd pairs at 3.15 Å. The pairs of Fe spins that N bridges at over 140° are Fe–N–Fe at 3.79 Å (180°) and 3.87 Å (180°).", "This is the lowest state found from 84 collinear starts. The list's distances and energies, per Gd or Fe atom, are from rougher runs with fewer k-points, on the structure relaxed from parallel spins. With the two compared states relaxed and with the full k-points, this state lies 36 meV per Gd or Fe atom below parallel spins. The list leaves out further states, from +93 up."]}}